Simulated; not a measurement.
{"formula": "Sc4Pb2N", "space_group": "I4/mmm", "property": "optical response and colour of a metal", "method": {"name": "r²SCAN", "program": "dft", "known_error": "In our tests on 21 metals, its reflectance near 633 nm missed the measured one by 4 percentage points in the median, but by 19 to 28 in copper, TiN and AuAl₂, and in an earlier test by 38 in VN."}, "notes": ["The spectrum is that of independent particles, without local fields or spin–orbit coupling. The free electrons' damping isn't calculated, but taken as 0.1 eV. The transitions between bands are smeared by 0.1 eV, and their lifetimes, which would smooth peaks and dips, are left out.", "A reflectance is a flat surface's at normal incidence, and the colour is that of its mirror reflection in daylight. They and ε are means over polarisations. The film is free-standing and has that mean ε, and the sunlight is AM1.5G. The sphere is far smaller than the wavelength, and a value for a range is a mean over photon energy. The dip is the lowest clear local minimum from 390 to 750 nm, and its place is only rough.", "These are the figures of the magnetic order that is given, and can change much with that order. The plasma energy and colour can be far off if the moments are false.", "The lowest plasmon is taken as the first energy at which ε₁ rises through zero with an ε₂ under 2, or under 5 if that zero is sharp. The strongest peak of energy loss can lie far higher. Over 8 eV ε₁ often grazes zero, so the plasmon can be many eV wide, and another zero could have counted. Its energy hasn't been tested against measurement."], "caution": "The crystal's structure or ground state is in some doubt; see the notes after the results.", "values": {"unscreened_plasma_energy_of_free_electrons_eV": 2.04, "least_unscreened_plasma_energy_over_polarisations_eV": 1.89, "polarisation_of_plasmon_and_onset": "across c", "lowest_plasmon_eV": 14.55, "interband_onset_eV": null, "reflectance_percent": {"450 nm": 38, "550 nm": 47, "633 nm": 52, "650 nm": 52}, "permittivity_at_633_nm": {"ε1": 3.9, "ε2": 21}, "dip_in_reflectance": {"wavelength_nm": 440, "reflectance_percent": 38}, "interband_ε2": {"0.5 eV": 21, "0.75 eV": 22, "1 eV": 16, "1.25 eV": 17, "1.5 eV": 18, "2 eV": 20, "3 eV": 12, "5 eV": 11}, "colour_CIELAB": {"L*": 74, "a*": 0, "b*": 9, "C*": 9}, "sunlight_absorbed_by_an_opaque_piece_percent": 53, "daylight_through_a_10_nm_film_percent": 28, "width_of_hyperbolic_range_eV": 0.0, "absorption_of_a_small_sphere_in_water_um2_per_um3": {"400 to 700 nm": 15, "700 to 1350 nm": 4.5}, "mean_interband_ε2_from_800_to_2500_nm": 19}, "structure": {"cell": {"a": 4.41, "c": 15.055}, "sites": [["Sc", "4c", 0, 0.5, 0], ["Sc", "4e", 0, 0, 0.1515], ["Pb", "4e", 0, 0, 0.3531], ["N", "2a", 0, 0, 0]], "relaxed_in": "r²SCAN", "starting_structure": "a calculated one from the Open Quantum Materials Database"}, "ground_state": {"method": "r²SCAN", "program": "dft", "energy_above_hull_meV_per_atom": 0, "magnetic_order": "ferromagnetic", "kind_of_order_is_decided_in_this_method": false}, "notes_on_the_results": {"notes": ["The free electrons' plasma energy is 2.04 eV (2.1 across c and 1.9 along c). The plasmon is given for light polarised across c, where the crystal conducts best. That polarisation's ε₁ first rises through zero at 0.44 eV, but with an ε₂ of 35 that is too damped to count as a plasmon. The lowest zero that is sharp, or has little loss, is the plasmon at 14.55 eV.", "Up to 8 eV, the mean ε₂ of the transitions between bands has local peaks of 22 at 1.8 eV and 14 at 3.2 eV. For light polarised across c, the ε₂ of the transitions between bands is already over 1 at 0.3 eV, the lowest energy that is looked at, so no onset is given. A clear window, in which it stays under 1 just above the plasmon, is looked for only where the plasmon lies under 5 eV.", "The absorption of a small sphere of it in water has no strong, clear peak between 0.5 and 5 eV, but rises to 51 μm² per μm³ by 5 eV. The sphere's plasmon needs ε₁ near −3.5 and a small ε₂.", "From 3.80 eV to 5.15 eV, ε₁ is negative for one polarisation and positive for another. But to count as hyperbolic it has to be larger in size than ε₂ in both, and no such range is 0.05 eV wide. Within that stretch it comes nearest at 4.92 eV, where ε is −2.4 + 8.7i across c and 5.8 + 14i along c.", "The remaining notes are on the crystal's structure and ground state.", "The magnetic order is undecided, since the lowest states are too close to rank with confidence. DFT often gives a metal weak moments that the real one lacks, so this one's may not be real."]}, "run_times": {"this_property": ["r²SCAN single point with independent-particle optics (7 atoms, 576 k-points, 103 bands, k·p interpolation between the k-points, spin-polarised): 3.5 min on 4 vCPUs (Intel Xeon)."]}}